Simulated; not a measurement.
{"formula": "La2Sn5Ge", "space_group": "I4mm", "property": "optical response and colour of a metal", "method": {"name": "r²SCAN", "program": "dft", "known_error": "In our tests on 21 metals, its reflectance near 633 nm missed the measured one by 4 percentage points in the median, but by 19 to 28 in copper, TiN and AuAl₂, and in an earlier test by 38 in VN."}, "notes": ["The spectrum is that of independent particles, without local fields or spin–orbit coupling. The free electrons' damping isn't calculated, but taken as 0.1 eV. The transitions between bands are smeared by 0.1 eV, and their lifetimes, which would smooth peaks and dips, are left out.", "A reflectance is a flat surface's at normal incidence, and the colour is that of its mirror reflection in daylight. They and ε are means over polarisations. The film is free-standing and has that mean ε, and the sunlight is AM1.5G. The sphere is far smaller than the wavelength, and a value for a range is a mean over photon energy.", "r²SCAN misplaces the f levels of La, so the transitions from or to them are unreliable.", "The lowest plasmon is taken as the first energy at which ε₁ rises through zero with an ε₂ under 2, or under 5 if that zero is sharp. The strongest peak of energy loss can lie far higher. Over 8 eV ε₁ often grazes zero, so the plasmon can be many eV wide, and another zero could have counted. Its energy hasn't been tested against measurement.", "The remaining notes are on the crystal's structure and ground state.", "r²SCAN puts grey tin, the reference for Sn, about 0.1 eV per atom too far below white tin, the metal (against the real difference in Mehl et al., arXiv:2010.07168). So a metal's formation energy can be about 0.1 eV too high for each Sn atom, as our fit to measured intermetallics also finds, with a wide scatter. That changes its energy above the hull only where elemental Sn is a competing phase."], "structure": {"cell": {"a": 6.66, "c": 9.773}, "sites": [["La", "4b", 0, 0.5, 0], ["Sn", "2a", 0, 0, -0.0026], ["Sn", "8c", 0.2409, 0.2409, 0.7502], ["Ge", "2a", 0, 0, 0.5441]], "relaxed_in": "r²SCAN", "starting_structure": "a calculated one from the Alexandria database"}, "values": {"unscreened_plasma_energy_of_free_electrons_eV": 3.68, "least_unscreened_plasma_energy_over_polarisations_eV": 3.06, "polarisation_of_plasmon_and_onset": "across c", "lowest_plasmon_eV": 13.6, "interband_onset_eV": null, "reflectance_percent": {"450 nm": 65, "550 nm": 67, "633 nm": 67, "650 nm": 67}, "permittivity_at_633_nm": {"ε1": -11, "ε2": 25}, "interband_ε2": {"0.5 eV": 193, "0.75 eV": 108, "1 eV": 57, "1.25 eV": 43, "1.5 eV": 30, "2 eV": 25, "3 eV": 14, "5 eV": 6.3}, "plasmonic_quality_−ε1/ε2_at_633_nm": 0.46, "colour_CIELAB": {"L*": 85, "a*": 0, "b*": 1, "C*": 1}, "sunlight_absorbed_by_an_opaque_piece_percent": 28, "daylight_through_a_10_nm_film_percent": 18, "width_of_hyperbolic_range_eV": 0.0, "absorption_of_a_small_sphere_in_water_um2_per_um3": {"400 to 700 nm": 12, "700 to 1350 nm": 3.3}, "mean_interband_ε2_from_800_to_2500_nm": 76}, "ground_state": {"method": "r²SCAN", "program": "dft", "energy_above_hull_meV_per_atom": 39, "magnetic_order": "none"}, "notes_on_the_results": {"notes": ["The free electrons' plasma energy is 3.68 eV (4.0 across c and 3.1 along c). The plasmon is given for light polarised across c, where the crystal conducts best. With the transitions between bands, the lowest plasmon lies at 13.60 eV, where that polarisation's ε₁ rises through zero and ε₂, with the free electrons' part, is 0.23.", "For light polarised across c, the ε₂ of the transitions between bands is already over 1 at 0.3 eV, the lowest energy that is looked at, so no onset is given. A clear window, in which it stays under 1 just above the plasmon, is looked for only where the plasmon lies under 5 eV.", "The absorption of a small sphere of it in water has no strong, clear peak between 0.5 and 5 eV, but rises to 83 μm² per μm³ by 5 eV. The sphere's plasmon needs ε₁ near −3.5 and a small ε₂.", "From 0.3 eV, the lowest energy that is looked at, to 0.46 eV, ε₁ is negative for one polarisation and positive for another. But to count as hyperbolic it has to be larger in size than ε₂ in both, and no such range is 0.05 eV wide. Within that stretch it comes nearest at 0.30 eV, where ε is −56 + 246i across c and 76 + 261i along c."]}, "run_times": {"this_property": ["r²SCAN single point with independent-particle optics (8 atoms, 7×7×7 k-mesh, 138 bands, k·p interpolation between the k-points): 1.9 min on 4 vCPUs (AMD EPYC)."]}}